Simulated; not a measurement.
{"formula": "MgHg2S3", "space_group": "Cmc2_1", "property": "point defect", "of": {"defect": "N on S's site", "site": ["S", "4a", 0, 0.1514, 0.3625]}, "method": {"name": "r²SCAN+rVV10 supercell at one k-point, searched from several starting structures in PBEsol, corrected for its size, and set against HSE06's band edges", "program": "VASP 6.6.1, with our DFT code for the band edges and the permittivity, and pydefect 0.10.1 for the correction", "known_error": "Twenty-four acceptors' levels were 0.26 eV from measured ones on average, and mostly too deep; formation energies were 0.5 eV off for Schottky and Frenkel pairs, nearly all in halides, and a like calculation of neutral oxygen vacancies was 0.8 eV off."}, "notes": ["Charges from +3 to −1 were calculated, in a supercell of 48 atoms whose images lie 9.8 Å apart. There, at one mean-value k-point, away from Γ, VASP relaxed 17 defect structures with PBEsol, and then, with r²SCAN+rVV10, the best at each charge that the defect held. A relaxation stops, often at its first step in the second functional, once it is predicted to gain under 4 meV more in the first or 8 meV in the second, and that gain is counted. One that runs out of steps may have up to 50 meV left. The size correction (after Kumagai and Oba) uses a static permittivity of 12.3 to 14.3 by axis. Of two sites it is on the one that is lowest at a charge of −1, by 0.24 eV in PBEsol. Its other charges were started only there, and on another site its levels may differ.", "Only the nearest neighbours are listed, so longer bonds may be left out.", "The remaining notes are on the crystal's structure and ground state.", "Without spin–orbit coupling, a narrow gap in r²SCAN+rVV10 of a compound of Sb, Te, Hg or Tl can be too wide as well as too narrow."], "caution": "Some of these results are doubtful; see the notes after them.", "values": {"stable_charges": null, "transition_levels": null, "formation_energy_with_fermi_level_at_valence_band_top_eV": null, "formation_energy_with_fermi_level_in_mid_gap_eV": null}, "structure": {"cell": {"a": 12.297, "b": 7.113, "c": 6.719}, "sites": [["Mg", "4a", 0, 0.1656, 0], ["Hg", "8b", 0.1652, 0.3282, 0.4989], ["S", "4a", 0, 0.1514, 0.3625], ["S", "8b", 0.1608, 0.3306, 0.8799]], "relaxed_in": "r²SCAN+rVV10", "starting_structure": "a calculated one from the Alexandria database"}, "ground_state": {"method": "r²SCAN+rVV10", "program": "our DFT code", "energy_above_hull_meV_per_atom": 53, "magnetic_order": "none"}, "notes_on_the_results": {"notes": ["The band edges are HSE06's, by our DFT code, 1.8 eV apart. Aligned by the mean electrostatic potential, HSE06's valence-band top lies 0.37 eV below r²SCAN+rVV10's, and its conduction-band bottom 0.25 eV above r²SCAN+rVV10's, whose gap is 1.14 eV with the supercell's settings. These values leave out spin–orbit coupling, which narrows the ground state's gap by 0.03 eV. Unless it is said below, a deep level stays put while those edges move, so its depth changes by that edge's shift.", "The defect's levels aren't settled, since at a charge of +3 the whole cell rearranged. Started from the same rearrangement, the perfect supercell gains nothing that matters in PBEsol, so the rearrangement is the defect's own, and reaches too far for this cell.", "The study goes on without counting those runs of the defect, so none of the numbers below is settled. As the Fermi level rises through the gap, the defect's charge goes from +2 to +1, then −1. (+2/+1) lies 0.40 eV above the valence-band top and 1.36 eV below the conduction-band bottom. (+1/−1) lies 0.67 eV above the valence-band top and 1.08 eV below the conduction-band bottom. It takes more than one electron at once (negative U), and there the charge 0 lies 0.61 eV higher by a hydrogen-like estimate. A missing state could only deepen the acceptor level.", "At a charge of −1, it has 2 Mg at 2.02 Å and 2 Hg at 2.19 Å, where S had 2 Mg at 2.44 Å and 2 Hg at 2.56 Å. At a charge of +1, it has 1 S at 1.75 Å, 2 Mg at 2.07 Å and 1 Hg at 2.25 Å, where S had 2 Mg at 2.44 Å and 2 Hg at 2.56 Å (of which 1 Hg is now 4.27 Å away), and lies 1.2 Å off the site, and one S atom has moved 1.2 Å towards the defect's site. At a charge of +2, with one unpaired electron and 85% of the atoms' spin on one N and one S, it has 1 S at 1.64 Å, 2 Mg at 2.14 Å and 1 Hg at 2.35 Å, where S had 2 Mg at 2.44 Å and 2 Hg at 2.56 Å (of which 1 Hg is now 4.39 Å away), and lies 1.2 Å off the site, and one S atom has moved 1.3 Å towards the defect's site.", "Formation energy, not settled: 3.60 eV with the Fermi level in mid-gap (2.74 eV at the valence-band top and 2.72 eV at the conduction-band bottom), under the conditions of growth that favour the defect most, with chemical potentials, counted from the elements at 0 K, of −1.03 eV for N and −0.48 eV for S, in equilibrium with elemental Hg, N₂ gas at 1000 K and 1 bar and solid HgS from the Materials Project. These energies put the crystal 53 meV per atom above its competing phases of other formulas, so it is taken as level with them, which narrows the chemical potentials' range or fixes them.", "At a charge of +3 at least one starting structure didn't settle, or rearranged the whole cell, and is left out.", "These further numbers aren't settled. Another state at a charge of +3 isn't counted, since the whole cell rearranged. If it is counted, then by r²SCAN+rVV10's own states, at +3, +2, +1, 0 and −1, (+3/+1) lies 0.45 eV above the valence-band top."]}, "run_times": {"this_property": ["Our DFT code, r²SCAN single point, 2 runs (12 atoms): 12 s (36 k-points) and 14 s (128 k-points) on 4 vCPUs (AMD EPYC).", "Our DFT code, r²SCAN single point with band energies, 2 runs (12 atoms, 36 k-points): 11 s (bands at 4 k-points) and 29 s (bands at 57 k-points) on 4 vCPUs (AMD EPYC).", "Our DFT code, HSE06 single point (12 atoms, 64 k-points): 79 s on 16 vCPUs (AMD EPYC).", "Our DFT code, r²SCAN single point with band energies (12 atoms, 64 k-points, bands at 4 k-points): 18 s on 4 vCPUs (AMD EPYC).", "Our DFT code, r²SCAN DFPT Γ-point phonons, permittivity and Born charges with their ground state (12 atoms, 96 k-points, 288-point k-mesh for the density and further k-points of its own for the field's response): 2.7 min on 16 vCPUs (AMD EPYC).", "pydefect, finite-size charge corrections, 22 runs: 2 to 3 s each on 4 vCPUs (AMD EPYC), summing to 53 s.", "Its runs, timed or not, include those on the perfect crystal, and any on an element, but not those behind its hull of competing phases."]}}